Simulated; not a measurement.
{"formula": "C5H9LuN2O8", "space_group": "C222_1", "property": "spin–orbit splittings at the band edges", "method": {"name": "r²SCAN with spin–orbit coupling", "program": "dft", "known_error": "In our tests on 11 semiconductors with no atom heavier than tellurium, r²SCAN's split-off energies were typically 5% under the measured ones (in Carrier and Wei, arXiv:cond-mat/0403409), while its gaps are usually too narrow, and its spin splittings have had only one test against measurement (Sakano et al., arXiv:1205.3005)."}, "notes": ["The bands, and so the gap, were made self-consistent with spin–orbit coupling, with no atom moved.", "r²SCAN puts lutetium's filled 4f level too high, so it may form the valence top here or mix into it, where a real crystal's doesn't.", "Coordinates of k are in the reciprocal axes of the conventional cell.", "The remaining notes are on the crystal's structure and ground state.", "The gap in r²SCAN+rVV10 is typically 20 to 30% too narrow, by our tests."], "structure": {"cell": {"a": 6.561, "b": 18.155, "c": 8.287}, "sites": [["N", "8c", 0.1417, 0.0603, 0.1662], ["H", "4a", 0.747, 0, 0], ["H", "4b", 0, 0.1537, 0.25], ["H", "4b", 0, 0.8111, 0.25], ["H", "8c", 0.1605, 0.0046, 0.1724], ["H", "8c", 0.2093, 0.2088, 0.4417], ["H", "8c", 0.2396, 0.0915, 0.0994], ["Lu", "4b", 0, 0.3567, 0.25], ["C", "4a", 0.5788, 0, 0], ["C", "4b", 0, 0.0937, 0.25], ["C", "4b", 0, 0.8717, 0.25], ["C", "8c", 0.2343, 0.2554, 0.5251], ["O", "8c", 0.013, 0.4491, 0.4284], ["O", "8c", 0.1669, 0.096, 0.7275], ["O", "8c", 0.173, 0.3178, 0.4816], ["O", "8c", 0.177, 0.257, 0.1565]], "relaxed_in": "r²SCAN+rVV10", "starting_structure": "a measured one from the Crystallography Open Database"}, "values": {"r²SCAN_gap_without_the_coupling_eV": 5.04, "r²SCAN_gap_with_the_coupling_eV": 4.99, "valence_top_at": "near k = (0.42, 0.42, 0)", "conduction_bottom_at": "near k = (0.42, 0.92, 0)", "valence_spin_splitting_meV": 10, "valence_spin_splitting_coefficient_α_eV_Å": 0.06, "conduction_spin_splitting_meV": 0}, "ground_state": {"method": "r²SCAN+rVV10", "program": "dft", "energy_above_hull_meV_per_atom": 121, "magnetic_order": "none"}, "notes_on_the_results": {"notes": ["Without the coupling, neither edge is a threefold level that lies clear of the other bands, so no split-off energy is given.", "Spins at the valence edge: the band's two branches lie 10 meV apart. The edge lies 0.085 Å⁻¹ from the zone-boundary point k = (0.5, 0.5, 0), where time reversal makes them meet, and 2.2 meV higher than the band there. Near that point they part by 2αk, with a linear coefficient α of 0.06 eV Å roughly along [1 0 0], under 0.05 roughly along [2 −3 0], and next to nothing at right angles to both. The spins mix Rashba's pattern with a radial one. Their component along any one axis makes up at most 84% of their squared length, with each direction of k weighted by its splitting squared. The points that are equivalent to it, or nearly, have other axes, and over them all the share is 80%. Rashba's pattern makes up 61% of the spins' squared length, with the same weights.", "Spins at the conduction edge: the band's two branches lie within 1 meV of each other. The edge lies 0.165 Å⁻¹ from the zone-boundary point k = (0.5, 0.5, 0), where time reversal makes them meet, and 4.2 meV lower than the band there. That is more than the splitting, so the edge has been moved by something else, and no linear coefficient describes it."]}, "run_times": {"this_property": ["r²SCAN single point (50 atoms, 24 k-points): 26 s on 4 vCPUs (AMD EPYC).", "r²SCAN single point (50 atoms, 72 k-points): 17 s on 16 vCPUs (AMD EPYC).", "r²SCAN single point with band energies, 3 runs (50 atoms, 24 k-points): from 9 s (bands at 20 k-points) to 28 s (bands at 50 k-points) on 16 vCPUs (AMD EPYC), summing to 58 s.", "r²SCAN+SOC single point with band energies (50 atoms, 24 k-points, with a search for the band edges over many further k-points): 2.0 min on 16 vCPUs (AMD EPYC).", "Together these used 54 vCPU-minutes."]}}